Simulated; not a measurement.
{"formula": "Ca2YPt", "space_group": "Amm2", "property": "optical response and colour of a metal", "method": {"name": "r²SCAN", "program": "dft", "known_error": "In our tests on 21 metals, its reflectance near 633 nm missed the measured one by 4 percentage points in the median, but by 19 to 28 in copper, TiN and AuAl₂, and in an earlier test by 38 in VN."}, "notes": ["The spectrum is that of independent particles, without local fields or spin–orbit coupling. The free electrons' damping isn't calculated, but taken as 0.1 eV. The transitions between bands are smeared by 0.1 eV, and their lifetimes, which would smooth peaks and dips, are left out.", "A reflectance is a flat surface's at normal incidence, and the colour is that of its mirror reflection in daylight. They and ε are means over polarisations. The film is free-standing and has that mean ε, and the sunlight is AM1.5G. The sphere is far smaller than the wavelength, and a value for a range is a mean over photon energy.", "Local fields would change ε most for light polarised perpendicular to its layers.", "The lowest plasmon is taken as the first energy at which ε₁ rises through zero with an ε₂ under 2, or under 5 if that zero is sharp. The strongest peak of energy loss can lie far higher. Over 8 eV ε₁ often grazes zero, so the plasmon can be many eV wide, and another zero could have counted. Its energy hasn't been tested against measurement."], "structure": {"cell": {"a": 3.82, "b": 4.112, "c": 16.438}, "sites": [["Ca", "2a", 0, 0, 0], ["Ca", "2b", 0.5, 0, 0.3275], ["Y", "2a", 0, 0, 0.6787], ["Pt", "2b", 0.5, 0, 0.145]], "relaxed_in": "r²SCAN", "starting_structure": "a calculated one from the Alexandria database"}, "values": {"unscreened_plasma_energy_of_free_electrons_eV": 3.1, "least_unscreened_plasma_energy_over_polarisations_eV": 2.3, "polarisation_of_plasmon_and_onset": "along a", "lowest_plasmon_eV": 10.38, "interband_onset_eV": null, "reflectance_percent": {"450 nm": 50, "550 nm": 61, "633 nm": 66, "650 nm": 67}, "permittivity_at_633_nm": {"ε1": -9.1, "ε2": 10}, "interband_ε2": {"0.5 eV": 55, "0.75 eV": 50, "1 eV": 37, "1.25 eV": 28, "1.5 eV": 19, "2 eV": 9.3, "3 eV": 4.3, "5 eV": 5.2}, "plasmonic_quality_−ε1/ε2_at_633_nm": 0.9, "colour_CIELAB": {"L*": 82, "a*": 1, "b*": 11, "C*": 11}, "sunlight_absorbed_by_an_opaque_piece_percent": 37, "daylight_through_a_10_nm_film_percent": 46, "width_of_hyperbolic_range_eV": 0.0, "absorption_of_a_small_sphere_in_water_um2_per_um3": {"400 to 700 nm": 42, "700 to 1350 nm": 5.6}, "mean_interband_ε2_from_800_to_2500_nm": 38}, "ground_state": {"method": "r²SCAN", "program": "dft", "energy_above_hull_meV_per_atom": 75, "magnetic_order": "none"}, "notes_on_the_results": {"notes": ["The free electrons' plasma energy is 3.10 eV (3.5 along a, 3.3 along b and 2.3 along c). The plasmon is given for light polarised along a, where the crystal conducts best. That polarisation's ε₁ first rises through zero at 0.86 eV, but with an ε₂ of 35 that is too damped to count as a plasmon. The lowest zero that is sharp, or has little loss, is the plasmon at 10.38 eV.", "Up to 8 eV, the mean ε₂ of the transitions between bands has local peaks of 60 at 0.6 eV and 5.3 at 4.4 eV. For light polarised along a, the ε₂ of the transitions between bands is already over 1 at 0.3 eV, the lowest energy that is looked at, so no onset is given. A clear window, in which it stays under 1 just above the plasmon, is looked for only where the plasmon lies under 5 eV.", "At 633 nm, depending on the polarisation, it reflects 62% along a, 67% along b and 70% along c, a contrast of 8 points.", "Between 0.5 and 5 eV, a small sphere of it in water absorbs with its most prominent peak at 2.96 eV, where its cross-section for each volume is 69 μm² per μm³ and ε is −1.9 + 2.7i for the polarisation that absorbs most. The sphere's plasmon needs ε₁ near −3.5 and a small ε₂.", "From 4.42 eV to 5.73 eV, ε₁ is negative for one polarisation and positive for another, and that is the widest of several such stretches. But to count as hyperbolic it has to be larger in size than ε₂ in both, and no such range is 0.05 eV wide. Within that stretch it comes nearest at 4.72 eV, where ε is −1.8 + 5.4i along a, 1.7 + 5.5i along b and 0.40 + 3.7i along c."]}, "run_times": {"this_property": ["r²SCAN single point with independent-particle optics (4 atoms, 448 k-points, 224-point k-mesh for the optics, 82 bands, k·p interpolation between the k-points): 83 s on 4 vCPUs (Intel Xeon)."]}}